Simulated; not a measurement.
{"formula": "AgCu2AsTe4", "space_group": "I-42m", "property": "optical response and colour of a metal", "method": {"name": "r²SCAN+rVV10", "program": "dft", "known_error": "In our tests on 21 metals, its reflectance near 633 nm missed the measured one by 4 percentage points in the median, but by 19 to 28 in copper, TiN and AuAl₂, and in an earlier test by 38 in VN."}, "notes": ["The spectrum is that of independent particles, without local fields or spin–orbit coupling. The free electrons' damping isn't calculated, but taken as 0.1 eV. The transitions between bands are smeared by 0.1 eV, and their lifetimes, which would smooth peaks and dips, are left out.", "A reflectance is a flat surface's at normal incidence, and the colour is that of its mirror reflection in daylight. They and ε are means over polarisations. The film is free-standing and has that mean ε, and the sunlight is AM1.5G. The sphere is far smaller than the wavelength, and a value for a range is a mean over photon energy.", "r²SCAN+rVV10 puts the filled d bands of Cu too high, so any transitions from them begin too low, in a true metal by some tenths of an eV.", "The remaining notes are on the crystal's structure and ground state.", "r²SCAN+rVV10 puts Cu's and Ag's filled d levels too high, so such a compound's gap is typically 0.6 to 1.1 eV too narrow, and can close."], "caution": "Some of these results are doubtful; see the notes after them.", "values": {"unscreened_plasma_energy_of_free_electrons_eV": null, "polarisation_of_plasmon_and_onset": "none, as they are those of the mean ε", "lowest_plasmon_eV": null, "interband_onset_eV": null, "reflectance_percent": {"450 nm": 36, "550 nm": 41, "633 nm": 41, "650 nm": 40}, "permittivity_at_633_nm": {"ε1": 11, "ε2": 14}, "interband_ε2": {"0.5 eV": 44, "0.75 eV": 27, "1 eV": 12, "1.25 eV": 8.1, "1.5 eV": 6.2, "2 eV": 14, "3 eV": 8.4, "5 eV": 7.5}, "colour_CIELAB": {"L*": 70, "a*": -1, "b*": 6, "C*": 6}, "sunlight_absorbed_by_an_opaque_piece_percent": 61, "daylight_through_a_10_nm_film_percent": 34, "width_of_hyperbolic_range_eV": 0.0, "absorption_of_a_small_sphere_in_water_um2_per_um3": {"400 to 700 nm": 15, "700 to 1350 nm": 7.3}, "mean_interband_ε2_from_800_to_2500_nm": 18}, "structure": {"cell": {"a": 6.131, "c": 11.72}, "sites": [["Ag", "2a", 0, 0, 0], ["Cu", "4d", 0, 0.5, 0.25], ["As", "2b", 0, 0, 0.5], ["Te", "8i", 0.243, 0.243, 0.3622]], "relaxed_in": "r²SCAN+rVV10", "starting_structure": "a calculated one from the Alexandria database"}, "ground_state": {"method": "r²SCAN+rVV10", "program": "dft", "energy_above_hull_meV_per_atom": 30, "magnetic_order": "none"}, "notes_on_the_results": {"notes": ["In this method it is a semimetal, whose few free carriers depend on how the Fermi level is smeared. Their plasma energy comes out about 1.3 eV, which is too rough to count as a value, and the plasmon gets none either.", "Up to 8 eV, the mean ε₂ of the transitions between bands has local peaks of 49 at 0.6 eV, 14 at 2.1 eV and 9.3 at 4.6 eV. It is already over 1 at 0.3 eV, the lowest energy that is looked at, so no onset is given.", "At 633 nm, by axis, ε is 10 + 10i across c and 14 + 21i along c. Depending on the polarisation, it reflects 37% across c and 50% along c, a contrast of 13 points.", "Between 0.5 and 5 eV, a small sphere of it in water absorbs with its most prominent peak at 3.64 eV, where its cross-section for each volume is 36 μm² per μm³ and ε is −0.13 + 5.4i for the polarisation that absorbs most. By 5 eV that cross-section has risen further, to 48. The sphere's plasmon needs ε₁ near −3.5 and a small ε₂.", "From 5.72 eV to 5.94 eV, ε₁ is negative for one polarisation and positive for another, and that is the widest of several such stretches. But to count as hyperbolic it has to be larger in size than ε₂ in both, and no such range is 0.05 eV wide. Within that stretch it comes nearest at 5.90 eV, where ε is −0.54 + 8.0i across c and 0.77 + 10i along c."]}, "run_times": {"this_property": ["r²SCAN+rVV10 single point with independent-particle optics (8 atoms, 245 k-points, 61 empty bands): 10 min on 4 vCPUs (AMD EPYC)."]}}